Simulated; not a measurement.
{"formula": "Sr2MnSbO6", "space_group": "I4/m", "property": "dielectric response", "method": {"name": "r²SCAN+U (U = 1.7 eV on Mn) finite displacements for the vibrations and the Born charges, by forces and Berry phases, and HSE06 perturbation theory for the electronic permittivity, at 0 K, in its magnetic order", "program": "dft", "known_error": "In our tests of this method on magnetic insulators in which HSE06 gave a value, most of them with a U, the electronic permittivity was typically 5% from the measured one (12 crystals, whose mean errors reached 10%), and the static one typically 7% (15, many measured at room temperature, whose mean errors reached 21%)."}, "notes": ["Perturbation theory here doesn't take r²SCAN with spin, so the electronic permittivity is HSE06's, on the same structure.", "The indices and the reflectance, at normal incidence, hold well below the gap and above the vibrations, and the polarisability is by Clausius and Mossotti's relation. A single permittivity is a mean over directions, and the single index and the reflectance follow from the mean electronic permittivity. The principal indices are listed lowest first, and the birefringence is their spread.", "Tensors have x along a and y in the plane of a and b, and a Born tensor is that of the atom at its site's listed position, with a row for each direction of the field. An element's sites are numbered in the structure's order.", "The listed frequencies are harmonic, at Γ and transverse, with each degenerate set given once. Stability away from Γ wasn't calculated.", "The values leave out spin–orbit coupling.", "The remaining notes are on the crystal's structure and ground state.", "In our tests on oxides, the gap in r²SCAN with a U missed measured ones by 0.5 eV on average, and was about as often too wide as too narrow.", "r²SCAN+U can choose the wrong magnetic order, or give one to a crystal that really has none."], "caution": "Some of these results are doubtful; see the notes after them.", "structure": {"cell": {"a": 5.459, "c": 8.385}, "sites": [["Sr", "4d", 0, 0.5, 0.25], ["Mn", "2a", 0, 0, 0], ["Sb", "2b", 0, 0, 0.5], ["O", "4e", 0, 0, 0.2665], ["O", "8h", 0.1999, 0.2915, 0]], "relaxed_in": "r²SCAN+U (U = 1.7 eV on Mn)", "starting_structure": "a calculated one from the Materials Project"}, "values": {"static_permittivity": 17.0, "electronic_permittivity": 4.28, "ionic_permittivity": 12.7, "refractive_index": 2.07, "principal_refractive_indices": [2.019, 2.095, 2.095], "birefringence": 0.075, "reflectance_below_the_gap": 0.121, "electronic_polarisability_Å3_per_formula_unit": 15.6, "static_permittivity_tensor": [[17.4, 0, 0], [0, 17.4, 0], [0, 0, 16.1]], "electronic_permittivity_tensor": [[4.39, 0, 0], [0, 4.39, 0], [0, 0, 4.08]], "born_charges_e": [{"site": "Sr", "mean": 2.53, "tensor": [[2.47, 0.01, 0], [-0.01, 2.47, 0], [0, 0, 2.67]]}, {"site": "Mn", "mean": 3.61, "tensor": [[4.03, 0.41, 0], [-0.41, 4.03, 0], [0, 0, 2.78]]}, {"site": "Sb", "mean": 5.29, "tensor": [[5.9, -0.67, 0], [0.67, 5.9, 0], [0, 0, 4.07]]}, {"site": "O1", "mean": -2.2, "tensor": [[-1.96, 0.06, 0], [-0.06, -1.96, 0], [0, 0, -2.67]]}, {"site": "O2", "mean": -2.4, "tensor": [[-2.62, -1.12, 0], [-1.18, -2.86, 0], [0, 0, -1.71]]}], "infrared_active_frequencies_cm-1": [148, 165, 225, 265, 300, 324, 371, 633, 633], "permittivity_that_each_adds": [2.92, 1.86, 1.18, 0.82, 3.58, 0.75, 0.35, 0.2, 1.01], "other_optical_frequencies_cm-1": [88, 140, 146, 218, 270, 386, 424, 525, 538, 756], "highest_polar_longitudinal_frequency_cm-1": 778}, "ground_state": {"method": "r²SCAN+U", "program": "dft", "energy_above_hull_meV_per_atom": 0, "magnetic_order": "ferromagnetic"}, "notes_on_the_results": {"notes": ["Of the 12.7 that the ions add to the mean permittivity, 3.58 comes from the vibration at 300 cm⁻¹ (kinetic energy 60% O and 31% Sb), 2.92 from that at 148 cm⁻¹ (61% Sr, 18% Sb and 15% O) and 1.86 from that at 165 cm⁻¹ (60% Sr, 19% O and 17% Sb). The polar vibrations' mean frequency, weighted by what each adds and taken over inverse squares, is 209 cm⁻¹.", "The lowest optical vibration's kinetic energy is 100% O, and the highest one's 100% O.", "Where the gap without exact exchange is narrow or closed, as it is here, HSE06's electronic permittivity can be far off.", "The structure's symmetry forbids piezoelectricity.", "For comparison, the crystal was relaxed again and calculated wholly in PBEsol, with a U of 3.9 eV on Mn. Its volume there is 0.5% smaller. Its gap on the k-mesh is then 0.84 eV. That gives a mean electronic permittivity of 5.47 and a static one of 18.8, with the lowest vibration at 81 cm⁻¹. That relaxation, and any run in PBEsol with phonons or Berry phases, count in this record's times, but not in its values.", "The remaining notes are on the crystal's structure and ground state.", "The gap depends on the magnetic order: on the k-points of the final runs in r²SCAN+U, an order with opposed spins at +8.4 meV per Mn has a gap about 0.5 eV wider than the given order's."]}, "run_times": {"this_property": ["r²SCAN+U finite-difference Γ-point phonons with their ground state (10 atoms, 5×5×5 k-mesh, spin-polarised): 1.9 min on 16 vCPUs (Intel Xeon).", "r²SCAN+U single point with Berry-phase polarisation, 10 runs (10 atoms, 6×6×6 k-mesh, spin-polarised): 23 to 57 s each on 4 vCPUs (Intel Xeon), summing to 5.8 min.", "r²SCAN+U single point with Berry-phase polarisation, 4 runs (10 atoms, 6×6×6 k-mesh, spin-polarised): 10 to 42 s each on 16 vCPUs, summing to 2.1 min.", "HSE06 single point (10 atoms, 4×4×4 k-mesh, spin-polarised): 44 s on 16 vCPUs (Intel Xeon).", "HSE06 DFPT permittivity and Born charges with their ground state (10 atoms, 4×4×4 k-mesh, further k-points of its own for the field's response, spin-polarised): 7.1 min on 16 vCPUs (Intel Xeon).", "PBEsol+U single point, 6 runs (10 atoms, spin-polarised): from 6 s (75 k-points) to 17 s (8×8×8 k-mesh) on 4 vCPUs (AMD EPYC), summing to 55 s.", "PBEsol+U search for the lowest filling of the orbitals, 2 runs (10 atoms, 3×3×3 k-mesh, spin-polarised, light settings): 3 to 4 s each on 4 vCPUs (AMD EPYC).", "PBEsol+U relaxation (10 atoms, 144 k-points, spin-polarised, 6 steps): 17 s on 4 vCPUs (AMD EPYC).", "PBEsol+U single point with band energies (10 atoms, 300 k-points, bands at 150 k-points, spin-polarised): 12 s on 16 vCPUs (AMD EPYC).", "PBEsol+U single point with band energies (10 atoms, 300 k-points, bands at 31 k-points, spin-polarised): 14 s on 4 vCPUs (AMD EPYC).", "PBEsol+U DFPT Γ-point phonons, permittivity and Born charges with their ground state (10 atoms, 5×5×5 k-mesh, further k-points of its own for the field's response, spin-polarised): 63 s on 16 vCPUs (Intel Xeon).", "Together these used 4.0 vCPU-hours."]}}